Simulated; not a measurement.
{"formula": "Rh5IrPt4", "space_group": "P4/mmm", "property": "relaxed structure and formation energy", "method": {"name": "r²SCAN", "program": "dft", "known_error": "On alloys and other crystals with few anions or none in our tests, it missed measured formation enthalpies by 0.05 eV per atom and volumes by 1.5% on average. Its competing phases and elements may have used any of our builds. Put on one zero, their energies agreed within 0.13 meV per atom in nine of ten, but about one magnetic run in fifty ended in another state."}, "notes": ["A learned potential took the relaxation's first steps, and DFT finished it. No distortion of lower symmetry was looked for, except any that an order of spins or orbitals brings, so the crystal may be unstable against one.", "The values with spin–orbit coupling rest on a further run, with no atom moved and the spins started along c. All the others leave it out.", "The hull is built from a list of measured and predicted phases of these elements, in the same method. Most of those were relaxed by a learned potential and then loosely by DFT, which in a few left the potential's cell as it was.", "In our tests the cohesive energies of 22 transition metals missed by 0.4 eV per atom on average, and a compound carries its elements' errors in proportion.", "The states at the Fermi level are averaged over about 0.1 eV.", "A label such as Rh1 counts that element's sites, in the structure's order.", "The formation energy is relative to fcc Rh, fcc Ir and fcc Pt.", "Our list of phases has no other structure of this formula, so none was compared."], "caution": "Some of these results are doubtful; see the notes after them.", "structure": {"cell": {"a": 2.725, "c": 19.418}, "sites": [["Rh", "1a", 0, 0, 0], ["Rh", "2g", 0, 0, 0.2006], ["Rh", "2g", 0, 0, 0.4045], ["Ir", "1d", 0.5, 0.5, 0.5], ["Pt", "2h", 0.5, 0.5, 0.1003], ["Pt", "2h", 0.5, 0.5, 0.3015]], "relaxed_in": "r²SCAN", "before_relaxation": {"source": "a calculated one from the Alexandria database", "space_group": "P4/mmm", "cell": {"a": 2.751, "c": 19.53}, "sites": [["Rh", "1a", 0, 0, 0], ["Rh", "2g", 0, 0, 0.2002], ["Rh", "2g", 0, 0, 0.4039], ["Ir", "1d", 0.5, 0.5, 0.5], ["Pt", "2h", 0.5, 0.5, 0.1003], ["Pt", "2h", 0.5, 0.5, 0.3013]]}}, "values": {"formation_energy_eV_per_atom": -0.03, "energy_above_hull_meV_per_atom": 8, "cohesive_energy_eV_per_atom": 5.74, "band_gap_eV": 0.0, "states_at_fermi_level_per_eV_per_atom": 1.33, "unenhanced_sommerfeld_coefficient_mJ_per_K2_per_mol_of_atoms": 3.13, "density_g_per_cm3": 17.12, "volume_Å3_per_atom": 14.42, "magnetic_order": "ferrimagnetic", "kind_of_order_is_decided_in_this_method": false, "net_moment_μB_per_formula_unit": 1.48, "formation_energy_with_spin_orbit_eV_per_atom": -0.04, "band_gap_with_spin_orbit_eV": 0.0, "states_at_fermi_level_with_spin_orbit_per_eV_per_atom": 1.39, "dimensions_of_bonding": 3, "is_polar": false, "nearest_neighbours_Å": {"Rh–Ir": 2.67, "Pt–Pt": 2.73, "Rh–Rh": 2.73}, "neighbours": {"Rh1": "4 Rh at 2.73 Å and 8 Pt at 2.74 Å [cuboctahedron]", "Rh2": "4 Rh at 2.73 Å and 8 Pt (4 at 2.74 and 4 at 2.75 Å) [cuboctahedron]", "Rh3": "4 Ir at 2.67 Å, 4 Rh at 2.73 Å and 4 Pt at 2.78 Å [cuboctahedron]", "Ir": "8 Rh at 2.67 Å and 4 Ir at 2.73 Å [cuboctahedron]", "Pt1": "4 Pt at 2.73 Å and 8 Rh at 2.74 Å [cuboctahedron]", "Pt2": "4 Pt at 2.73 Å and 8 Rh (4 at 2.75 and 4 at 2.78 Å) [cuboctahedron]"}, "shortest_distances_of_other_pairs_Å": {"Ir–Pt": 3.85}, "lowest_mixture_of_other_formulas": [{"formula": "RhPt", "space_group": "I4_1/amd", "share_of_atoms": 0.6, "formation_energy_eV_per_atom": -0.029, "structure_is_from": "Alexandria"}, {"formula": "Rh2IrPt", "space_group": "P4/mmm", "share_of_atoms": 0.4, "formation_energy_eV_per_atom": -0.05, "structure_is_from": "our own calculations"}], "energy_above_that_mixture_meV_per_atom": 8}, "notes_on_the_results": {"notes": ["The magnetic order is undecided, since the lowest states are too close to rank with confidence. DFT often gives a metal weak moments that the real one lacks, so this one's may not be real.", "The moments vanish in a run with spin–orbit coupling, so the magnetic order that is given may exist only without it."]}, "run_times": {"relaxation_and_ground_state": ["The learned potential PET-MAD, first guess at the structure, which DFT may not use (10 atoms): 10 s on 4 vCPUs (Intel Xeon).", "r²SCAN single point, 8 runs (10 atoms): from 10 s (242 k-points, light settings) to 38 s (242 k-points, spin-polarised, light settings) on 4 vCPUs (AMD EPYC), summing to 2.9 min.", "r²SCAN single point, 5 runs (spin-polarised): from 17 s to 24 s (both of those: 10 atoms, 676 k-points) on 16 vCPUs (AMD EPYC), summing to 1.8 min.", "r²SCAN relaxation (10 atoms, 256 k-points, spin-polarised, 5 steps): 18 s on 16 vCPUs (AMD EPYC).", "r²SCAN single point, 5 runs (20 atoms, spin-polarised, light settings): from 46 s (128 k-points) to 77 s (162 k-points) on 16 vCPUs (AMD EPYC), summing to 4.8 min.", "r²SCAN single point, 2 runs (20 atoms, 121 k-points, spin-polarised, light settings): 3.1 to 3.8 min each on 4 vCPUs (AMD EPYC).", "r²SCAN single point with band energies (10 atoms, 676 k-points, bands at 177 k-points, spin-polarised): 32 s on 16 vCPUs (AMD EPYC).", "r²SCAN single point with density of states (10 atoms, 162 k-points, 1,296-point k-mesh for the density of states, spin-polarised): 18 s on 16 vCPUs (AMD EPYC).", "r²SCAN+SOC single point with density of states, 2 runs (10 atoms, 162 k-points, 1,296-point k-mesh for the density of states): 52 to 57 s each on 16 vCPUs (AMD EPYC).", "r²SCAN+SOC single point with density of states (10 atoms, 162 k-points, 1,296-point k-mesh for the density of states): 20 min on 16 vCPUs (AMD EPYC).", "Together these used 8.4 vCPU-hours."]}}